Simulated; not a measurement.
{"series": "Loss of CF3 from M(CF3)Cl as a radical, in the gas", "what_changes": "the central atom, M", "about": "These values are gathered from the members' own records, and the series may have further members that aren't given here. A pair of members is compared in the methods that have both. The methods disagree on it if two put it in opposite orders, each by more than any stated margin, and it's otherwise too close to tell if one is within that margin. Signs are counted likewise. A percentage is null where the mean size is within the margin. Agreement between methods doesn't show that they're right.", "quantities": [{"quantity": "the reaction's enthalpy at 298 K, in kJ/mol", "methods_and_checks": ["Single points, in Gaussian bases, on PBE0-D3(BJ) structures, with shared vibrational and spin–orbit terms. CCSD(T) is in a triple-zeta basis, with MP2's correction to quadruple zeta. A member may never have been made. The check that follows covers only the members that are marked as within it. On 36 measured main-group bond enthalpies (nearly all to H, halogens or alkyls, and none of them to Ga or In), ωB97M-V is off by a mean of 10 kJ/mol (3.1%), and passes the marks that were set beforehand."], "members": [{"member": "Mg(CF3)Cl", "ωB97M-V": 282.0, "PBE0-D3(BJ)": 246.3, "r²SCAN-D4": 240.4, "ωB97M(2)": 261.6, "CCSD(T)": 269.7}, {"member": "Zn(CF3)Cl", "note": "Bonds like this one missed the check: ωB97M-V puts the first bonds of ZnEt2, CdMe2 and HgMe2 15 to 26% over their measured values, and CCSD(T) is high too.", "ωB97M-V": 302.9, "PBE0-D3(BJ)": 278.1, "r²SCAN-D4": 276.7, "ωB97M(2)": 300.6, "CCSD(T)": 308.9}, {"member": "Se(CF3)Cl", "note": "It's within the check.", "ωB97M-V": 247.7, "PBE0-D3(BJ)": 234.9, "r²SCAN-D4": 231.0, "ωB97M(2)": 250.7, "CCSD(T)": 246.6}, {"member": "Te(CF3)Cl", "note": "It's within the check. TeCl has a degenerate ground state, whose spin–orbit lowering (about 22 kJ/mol to first order) is treated only roughly, and may be missed in part or wholly. Every method shares that error.", "ωB97M-V": 201.7, "PBE0-D3(BJ)": 190.6, "r²SCAN-D4": 185.9, "ωB97M(2)": 204.8, "CCSD(T)": 201.8}], "agreement": {"margin": 4.0, "all methods": {"on_each_member's_sign": {"agree": 4, "disagree": 0}, "on_each_pair's_order": {"agree": 6, "disagree": 0}}, "PBE0-D3(BJ) against ωB97M-V": {"on_each_member's_sign": {"agree": 4, "disagree": 0}, "on_each_pair's_order": {"agree": 6, "disagree": 0}, "mean_difference": -21.1, "mean_absolute_difference_as_percent_of_the_mean_size": 8.2, "mean_absolute_difference_in_changes_between_members_as_percent_of_their_mean_size": 25.4}, "r²SCAN-D4 against ωB97M-V": {"on_each_member's_sign": {"agree": 4, "disagree": 0}, "on_each_pair's_order": {"agree": 6, "disagree": 0}, "mean_difference": -25.1, "mean_absolute_difference_as_percent_of_the_mean_size": 9.7, "mean_absolute_difference_in_changes_between_members_as_percent_of_their_mean_size": 25.7}, "ωB97M(2) against ωB97M-V": {"on_each_member's_sign": {"agree": 4, "disagree": 0}, "on_each_pair's_order": {"agree": 6, "disagree": 0}, "mean_difference": -4.15, "mean_absolute_difference_as_percent_of_the_mean_size": 2.8, "mean_absolute_difference_in_changes_between_members_as_percent_of_their_mean_size": 22.4}, "CCSD(T) against ωB97M-V": {"on_each_member's_sign": {"agree": 4, "disagree": 0}, "on_each_pair's_order": {"agree": 6, "disagree": 0}, "mean_difference": -1.82, "mean_absolute_difference_as_percent_of_the_mean_size": 1.9, "mean_absolute_difference_in_changes_between_members_as_percent_of_their_mean_size": 16.6}}}, {"quantity": "the length of the bond that breaks, in Å", "methods_and_checks": ["Relaxed in PBE0-D3(BJ), in the DFT code. On 33 measured gas-phase bond lengths, PBE0-D3(BJ) is off by a mean of 0.009 Å (0.5%), and passes the marks that were set beforehand."], "members": [{"member": "Mg(CF3)Cl", "PBE0-D3(BJ)": 2.133}, {"member": "Zn(CF3)Cl", "PBE0-D3(BJ)": 1.965}, {"member": "Se(CF3)Cl", "PBE0-D3(BJ)": 1.968}, {"member": "Te(CF3)Cl", "PBE0-D3(BJ)": 2.179}]}]}